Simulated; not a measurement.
{"series": "CH3N(CH2)NH2* → CH3N(CH)NH2* + H*, on the clean faces of conductors", "what_changes": "the face", "about": "These values are gathered from the members' own records, and the series may have further members that aren't given here. A pair of members is compared in the methods that have both. The methods disagree on it if two put it in opposite orders, each by more than any stated margin, and it's otherwise too close to tell if one is within that margin. Signs are counted likewise. A percentage is null where the mean size is within the margin. Agreement between methods doesn't show that they're right.", "quantities": [{"quantity": "the reaction's energy, in eV", "methods_and_checks": ["Plane-wave PAW DFT. rev-vdW-DF2 made the structures and vibrations, from starts that learned potentials proposed, and r²SCAN+rVV10, optB88-vdW and RPBE are single points on those structures. optB88-vdW is close kin to rev-vdW-DF2, so their agreement shows little, and RPBE has no dispersion, so it binds large fragments too weakly. A star marks what is adsorbed. Each fragment is alone in its cell on a clean face, where a film that grows is crowded and rough. Energies are electronic, with no zero-point energy unless they say so. Against 9 binding energies of H, O and small molecules on Ru, Rh and Ir, derived from measurements, the mean absolute error was 0.33 eV (29% of the mean size) in rev-vdW-DF2, 0.49 (43%) in r²SCAN+rVV10, 0.33 (29%) in optB88-vdW and 0.29 (25%) in RPBE. In rev-vdW-DF2, all of them were too strong. RPBE's error is mostly that of NH₃ and two alkanes, which it binds too weakly or not at all. In rev-vdW-DF2, 7 differences between them of over 0.2 eV (0.61 on average) were 25% off, and 100% had the right sign. So rev-vdW-DF2 missed our pass mark (0.2 eV and 25%, with differences under 50% off and 85% right in sign). Trends between faces are barely tested. No measured case had a halogen, a precursor or a large ligand, or was on Mo or a compound."], "members": [{"member": "Co(0001)", "rev-vdW-DF2": -0.12, "r²SCAN+rVV10": -0.09, "optB88-vdW": -0.04, "RPBE": -0.02}, {"member": "Ni(111)", "rev-vdW-DF2": -0.13, "r²SCAN+rVV10": 0.07, "optB88-vdW": -0.06, "RPBE": -0.24}, {"member": "Rh(111)", "rev-vdW-DF2": -0.06, "r²SCAN+rVV10": -0.11, "optB88-vdW": 0.04, "RPBE": 0.04}, {"member": "Ru(0001)", "rev-vdW-DF2": -0.17, "r²SCAN+rVV10": -0.19, "optB88-vdW": -0.09, "RPBE": -0.09}, {"member": "W(110)", "rev-vdW-DF2": -0.71, "r²SCAN+rVV10": -0.83, "optB88-vdW": -0.66, "RPBE": -0.71}], "agreement": {"margin": 0.05, "all methods but RPBE": {"on_each_member's_sign": {"agree": 2, "disagree": 1, "too_close_to_tell": 2}, "on_each_pair's_order": {"agree": 5, "disagree": 1, "too_close_to_tell": 4}}, "all methods": {"on_each_member's_sign": {"agree": 2, "disagree": 1, "too_close_to_tell": 2}, "on_each_pair's_order": {"agree": 5, "disagree": 3, "too_close_to_tell": 2}}, "r²SCAN+rVV10 against rev-vdW-DF2": {"on_each_member's_sign": {"agree": 4, "disagree": 1}, "on_each_pair's_order": {"agree": 5, "disagree": 1, "too_close_to_tell": 4}, "mean_difference": 0.008, "mean_absolute_difference_as_percent_of_the_mean_size": 35.3, "mean_absolute_difference_in_changes_between_members_as_percent_of_their_mean_size": 53.3}, "optB88-vdW against rev-vdW-DF2": {"on_each_member's_sign": {"agree": 3, "disagree": 0, "too_close_to_tell": 2}, "on_each_pair's_order": {"agree": 7, "disagree": 0, "too_close_to_tell": 3}, "mean_difference": 0.076, "mean_absolute_difference_as_percent_of_the_mean_size": 31.9, "mean_absolute_difference_in_changes_between_members_as_percent_of_their_mean_size": 8.1}, "RPBE against rev-vdW-DF2": {"on_each_member's_sign": {"agree": 3, "disagree": 0, "too_close_to_tell": 2}, "on_each_pair's_order": {"agree": 7, "disagree": 0, "too_close_to_tell": 3}, "mean_difference": 0.034, "mean_absolute_difference_as_percent_of_the_mean_size": 32.8, "mean_absolute_difference_in_changes_between_members_as_percent_of_their_mean_size": 38.5}}}, {"quantity": "the barrier, as the rise from the reactants to the highest of them, the top and the products, in eV", "methods_and_checks": ["Plane-wave PAW DFT. rev-vdW-DF2 made the structures and vibrations, from starts that learned potentials proposed, and r²SCAN+rVV10, optB88-vdW and RPBE are single points on those structures. optB88-vdW is close kin to rev-vdW-DF2, so their agreement shows little, and RPBE has no dispersion, so it binds large fragments too weakly. A star marks what is adsorbed. Each fragment is alone in its cell on a clean face, where a film that grows is crowded and rough. Energies are electronic, with no zero-point energy unless they say so. Against 15 barriers of small molecules on Ru, Rh, Ir and NiAl, derived from measurements (three are those of functionals that match molecular beams, one of them RPBE), the mean absolute error was 0.41 eV (46% of the mean size) in rev-vdW-DF2, 0.50 (55%) in r²SCAN+rVV10, 0.35 (39%) in optB88-vdW and 0.16 (18%) in RPBE. On average rev-vdW-DF2 put the 7 from the gas 0.56 eV (77%) too low, the 5 splittings on the surface 0.29 eV (31%) too low and the 3 recombinations 0.28 eV (22%) too high. In rev-vdW-DF2, 29 differences between them of over 0.2 eV (0.87 on average) were 58% off, and 86% had the right sign. So rev-vdW-DF2 missed our pass mark (0.2 eV and 25%, with differences under 50% off and 85% right in sign). RPBE met it. Trends between faces are barely tested. No measured case had a halogen, a precursor or a large ligand, or was on Mo or a silicide."], "members": [{"member": "Co(0001)", "rev-vdW-DF2": 0.51, "r²SCAN+rVV10": 0.59, "optB88-vdW": 0.6, "RPBE": 0.61}, {"member": "Ni(111)", "rev-vdW-DF2": 0.59, "r²SCAN+rVV10": 0.65, "optB88-vdW": 0.69, "RPBE": 0.71}, {"member": "Rh(111)", "rev-vdW-DF2": 0.62, "r²SCAN+rVV10": 0.6, "optB88-vdW": 0.72, "RPBE": 0.72}, {"member": "Ru(0001)", "rev-vdW-DF2": 0.49, "r²SCAN+rVV10": 0.5, "optB88-vdW": 0.57, "RPBE": 0.57}, {"member": "W(110)", "rev-vdW-DF2": 0.46, "r²SCAN+rVV10": 0.46, "optB88-vdW": 0.52, "RPBE": 0.49}], "agreement": {"margin": 0.05, "all methods but RPBE": {"on_each_member's_sign": {"agree": 5, "disagree": 0}, "on_each_pair's_order": {"agree": 5, "disagree": 0, "too_close_to_tell": 5}}, "all methods": {"on_each_member's_sign": {"agree": 5, "disagree": 0}, "on_each_pair's_order": {"agree": 5, "disagree": 0, "too_close_to_tell": 5}}, "r²SCAN+rVV10 against rev-vdW-DF2": {"on_each_member's_sign": {"agree": 5, "disagree": 0}, "on_each_pair's_order": {"agree": 5, "disagree": 0, "too_close_to_tell": 5}, "mean_difference": 0.026, "mean_absolute_difference_as_percent_of_the_mean_size": 6.4, "mean_absolute_difference_in_changes_between_members_as_percent_of_their_mean_size": 61.9}, "optB88-vdW against rev-vdW-DF2": {"on_each_member's_sign": {"agree": 5, "disagree": 0}, "on_each_pair's_order": {"agree": 6, "disagree": 0, "too_close_to_tell": 4}, "mean_difference": 0.086, "mean_absolute_difference_as_percent_of_the_mean_size": 16.1, "mean_absolute_difference_in_changes_between_members_as_percent_of_their_mean_size": 23.8}, "RPBE against rev-vdW-DF2": {"on_each_member's_sign": {"agree": 5, "disagree": 0}, "on_each_pair's_order": {"agree": 6, "disagree": 0, "too_close_to_tell": 4}, "mean_difference": 0.086, "mean_absolute_difference_as_percent_of_the_mean_size": 16.1, "mean_absolute_difference_in_changes_between_members_as_percent_of_their_mean_size": 47.6}}}]}